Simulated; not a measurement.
{"series": "The residual resistivity of amorphous nitrides", "what_changes": "the compound", "about": "These values are gathered from the members' own records, and the series may have further members that aren't given here. A pair of members is compared in the methods that have both. The methods disagree on it if two put it in opposite orders, each by more than any stated margin, and it's otherwise too close to tell if one is within that margin. Signs are counted likewise. A percentage is null where the mean size is within the margin. Agreement between methods doesn't show that they're right.", "quantities": [{"quantity": "the residual resistivity, in µΩ·cm", "methods_and_checks": ["The Kubo–Greenwood formula on plane-wave DFT in VASP, with our own extrapolation from an added scattering rate η to none, in three glasses of about 140 atoms that a learned potential quenched, with their atoms at rest after relaxations by a learned potential and then PBEsol. The cells' scatter leaves a value unsure by several per cent or more, in all the methods alike, so close members' order is unsure. We haven't tested the size of the glass's cell, or the speed of its quench. This method missed its lab check on glasses. r²SCAN (or PBEsol, for one with moments) was off by a factor of 1.5 on average, where our limit for passing is 1.35, against the measured resistivities of 14 amorphous alloys of transition metals with Si, Al or N. It was too low for 12 of them, and sevenfold too low for the richest in Si. It also put two of Ti with Si in the wrong order, among three pairs that differ only in composition. All were of two elements, only one had N, and none had Cu, Ru, Rh, Ir, B, C, O or two transition metals."], "members": [{"member": "HfN", "note": "Above about 300 µΩ·cm, localisation and the functionals' too small gaps matter, so the true value may be far higher. A glass began to crystallise in its first quench, and was cooled again faster.", "r²SCAN": 452.0, "PBEsol": 390.0, "LDA": 382.0}, {"member": "Ta2N", "note": "A glass began to crystallise in its first quench, and was cooled again faster.", "r²SCAN": 214.0, "PBEsol": 202.0, "LDA": 198.0}, {"member": "TaN", "note": "Above about 300 µΩ·cm, localisation and the functionals' too small gaps matter, so the true value may be far higher.", "r²SCAN": 310.0, "PBEsol": 281.0, "LDA": 278.0}, {"member": "TiN", "note": "A glass began to crystallise in its first quench, and was cooled again faster. A glass has some crystalline order, by its bonds' orientations or its Bragg peaks.", "r²SCAN": 253.0, "PBEsol": 240.0, "LDA": 238.0}, {"member": "W2N", "r²SCAN": 189.0, "PBEsol": 178.0, "LDA": 176.0}, {"member": "ZrN", "note": "Above about 300 µΩ·cm, localisation and the functionals' too small gaps matter, so the true value may be far higher. A glass began to crystallise in its first quench, and was cooled again faster.", "r²SCAN": 341.0, "PBEsol": 314.0, "LDA": 311.0}], "agreement": {"margin": 10.0, "all methods": {"on_each_member's_sign": {"agree": 6, "disagree": 0}, "on_each_pair's_order": {"agree": 15, "disagree": 0}}, "PBEsol against r²SCAN": {"on_each_member's_sign": {"agree": 6, "disagree": 0}, "on_each_pair's_order": {"agree": 15, "disagree": 0}, "mean_difference": -25.7, "mean_absolute_difference_as_percent_of_the_mean_size": 8.8, "mean_absolute_difference_in_changes_between_members_as_percent_of_their_mean_size": 18.3}, "LDA against r²SCAN": {"on_each_member's_sign": {"agree": 6, "disagree": 0}, "on_each_pair's_order": {"agree": 15, "disagree": 0}, "mean_difference": -29.3, "mean_absolute_difference_as_percent_of_the_mean_size": 10.0, "mean_absolute_difference_in_changes_between_members_as_percent_of_their_mean_size": 20.0}}}]}